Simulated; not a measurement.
{"formula": "C11H11I2N5O4", "space_group": "C2/c", "property": "electric field gradients and quadrupole couplings", "method": {"name": "r²SCAN+rVV10", "program": "dft", "known_error": "In our tests on 74 crystals, 83 quadrupole couplings of various elements lay typically 10% from the measured ones, and within 25% four times in five, though small ones can be far off."}, "notes": ["The gradients are for atoms at rest. Vzz is the tensor's principal value of largest size. A coupling is the size of eQVzz/h, for the isotope's tabulated quadrupole moment Q (Stone, IAEA, INDC(NDS)-0833, 2021). A site's number counts its element's sites in the structure's order.", "Spin–orbit coupling is left out, which can move the gradients at and beside I. In our tests it moved some heavy elements' by next to nothing, and Bi's in Bi₂Se₃ by over half.", "Our tests had no ²H, and no ¹⁴N in a molecule. Where water or a CH₃, NH₃ or NH₄ group turns, a measured coupling is an average, and can be far smaller.", "The remaining notes are on the crystal's structure and ground state.", "In a crystal of molecules, the gap in r²SCAN+rVV10 was typically 35 to 45% narrower than by G₀W₀ in our tests."], "caution": "Some of these results are doubtful; see the notes after them.", "values": {"sites": {"C1": {"Vzz_1e21_V_per_m2": 4.23, "asymmetry": 0.76}, "C2": {"Vzz_1e21_V_per_m2": 4.46, "asymmetry": 0.72}, "C3": {"Vzz_1e21_V_per_m2": 3.84, "asymmetry": 0.64}, "C4": {"Vzz_1e21_V_per_m2": 0.85, "asymmetry": 0.85}, "C5": {"Vzz_1e21_V_per_m2": 3.86, "asymmetry": 0.64}, "C6": {"Vzz_1e21_V_per_m2": 1.09, "asymmetry": 0.79}, "H1": {"Vzz_1e21_V_per_m2": 2.44, "asymmetry": 0.08, "isotope": "2H", "quadrupole_coupling_size_MHz": 0.169, "highest_NQR_line_MHz": 0.13}, "H2": {"Vzz_1e21_V_per_m2": 2.6, "asymmetry": 0.06, "isotope": "2H", "quadrupole_coupling_size_MHz": 0.18, "highest_NQR_line_MHz": 0.138}, "H3": {"Vzz_1e21_V_per_m2": 2.79, "asymmetry": 0.02, "isotope": "2H", "quadrupole_coupling_size_MHz": 0.193, "highest_NQR_line_MHz": 0.146}, "H4": {"Vzz_1e21_V_per_m2": 2.7, "asymmetry": 0.02, "isotope": "2H", "quadrupole_coupling_size_MHz": 0.187, "highest_NQR_line_MHz": 0.141}, "H5": {"Vzz_1e21_V_per_m2": 2.77, "asymmetry": 0.04, "isotope": "2H", "quadrupole_coupling_size_MHz": 0.192, "highest_NQR_line_MHz": 0.146}, "H6": {"Vzz_1e21_V_per_m2": 2.63, "asymmetry": 0.04, "isotope": "2H", "quadrupole_coupling_size_MHz": 0.182, "highest_NQR_line_MHz": 0.138}, "O1": {"Vzz_1e21_V_per_m2": -14.8, "asymmetry": 0.06, "isotope": "17O", "quadrupole_coupling_size_MHz": 9.18, "highest_NQR_line_MHz": 2.75}, "O2": {"Vzz_1e21_V_per_m2": -14.9, "asymmetry": 0.07, "isotope": "17O", "quadrupole_coupling_size_MHz": 9.23, "highest_NQR_line_MHz": 2.77}, "N1": {"Vzz_1e21_V_per_m2": -9.11, "asymmetry": 0.27, "isotope": "14N", "quadrupole_coupling_size_MHz": 4.5, "highest_NQR_line_MHz": 3.68}, "N2": {"Vzz_1e21_V_per_m2": -6.44, "asymmetry": 0.18, "isotope": "14N", "quadrupole_coupling_size_MHz": 3.18, "highest_NQR_line_MHz": 2.53}, "N3": {"Vzz_1e21_V_per_m2": -5.05, "asymmetry": 0.25, "isotope": "14N", "quadrupole_coupling_size_MHz": 2.49, "highest_NQR_line_MHz": 2.03}, "I": {"Vzz_1e21_V_per_m2": 176, "asymmetry": 0.03, "Vzz_axis": "towards a neighbouring N", "isotope": "127I", "quadrupole_coupling_size_MHz": 2921, "highest_NQR_line_MHz": 876}}}, "structure": {"cell": {"a": 30.259, "b": 6.052, "c": 8.117, "beta": 94.93}, "sites": [["C", "4e", 0, 0.1304, 0.25], ["C", "8f", 0.0284, 0.4557, 0.3488], ["C", "8f", 0.1371, 0.3772, 0.1761], ["C", "8f", 0.1812, 0.464, 0.2512], ["C", "8f", 0.189, 0.127, 0.0981], ["C", "8f", 0.2157, 0.3069, 0.1898], ["H", "4e", 0, 0.9503, 0.25], ["H", "8f", 0.0523, 0.4574, 0.9329], ["H", "8f", 0.1805, 0.4562, 0.3855], ["H", "8f", 0.1848, 0.3633, 0.7154], ["H", "8f", 0.237, 0.2338, 0.2902], ["H", "8f", 0.2371, 0.3853, 0.1048], ["O", "8f", 0.1008, 0.4607, 0.183], ["O", "8f", 0.2032, 0.0375, 0.5342], ["N", "4e", 0, 0.5729, 0.25], ["N", "8f", 0.0294, 0.2353, 0.3528], ["N", "8f", 0.1446, 0.1814, 0.0953], ["I", "8f", 0.0924, 0.0148, 0.4884]], "relaxed_in": "r²SCAN+rVV10", "starting_structure": "a measured one from the Crystallography Open Database"}, "ground_state": {"method": "r²SCAN+rVV10", "program": "dft", "energy_above_hull_meV_per_atom": 270, "magnetic_order": "none"}, "notes_on_the_results": {"notes": ["Among the atoms of I, Vzz lies along 2 different directions.", "By Löwdin's projections, I's p orbital along the axis of Vzz holds 0.80 electrons, and the two across it 1.96 each on average. These counts move charge from anions to cations, so they compare only between sites with like neighbours, and to about 0.03 electron. In our tests such counts followed large changes of a gradient, but not always those of about 10%.", "Where the asymmetry is near 1, Vzz's sign and axis say little."]}, "run_times": {"this_property": ["r²SCAN+rVV10 single point with electric field gradients (66 atoms, 48 k-points): 38 s on 16 vCPUs (Intel Xeon).", "r²SCAN+rVV10 single point (66 atoms, 48 k-points): 32 s on 16 vCPUs (Intel Xeon).", "Together these used 19 vCPU-minutes."]}}